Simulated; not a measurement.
{"formula": "Hf2PTe2", "space_group": "R-3m", "property": "phonon-limited electrical resistivity", "method": {"name": "Harmonic phonons and their coupling to the electrons by linear response in r²SCAN, without spin–orbit coupling, and then the Boltzmann equation, whose result our own script scales to the converged plasma energy", "program": "dft", "known_error": "In our tests it gave 0.35 to 1.6 times the measured resistivities of 37 compounds, and typically 0.85 times."}, "notes": ["The mesh of phonons stands for a supercell 13 Å wide. The electrons' smearing of 0.4 eV, with which the phonons were calculated, can hide a weak charge-density wave. For the sums over the Fermi surface, the phonons and their coupling were interpolated onto a much denser mesh.", "The resistivity that is given without an axis is the inverse of the conductivity's mean over directions, the mean free path is a mean too, and the plasma energy a root mean square.", "The wire is a square one along the best of three directions at right angles, whose walls scatter every electron diffusely. Wires in other directions may differ: in our two tests on cubic metals, they gave up to 7% more in NiAl, and about twice as much in ReO₃.", "In our tests on 20 superconductors, λ in r²SCAN was typically 1.5 times the value inferred from experiment."], "caution": "Some of these results are doubtful; see the notes after them.", "structure": {"cell": {"a": 3.805, "c": 29.564}, "sites": [["Hf", "6c", 0, 0, 0.3814], ["P", "3a", 0, 0, 0], ["Te", "6c", 0, 0, 0.2228]], "relaxed_in": "r²SCAN+rVV10", "starting_structure": "a calculated one, made by putting other elements into a structure from the Materials Project or the Crystallography Open Database and relaxing it with the learned potential PET-OMat"}, "values": {"resistivity_300K_microohm_cm": 42, "resistivity_by_axis_300K_microohm_cm": {"a": 30, "c": 260}, "resistivity_rise_300K_percent_per_K": 0.36, "resistivity_77K_microohm_cm": 8.0, "resistivity_of_8nm_wire_along_best_of_three_axes_300K_microohm_cm": 44, "current_weighted_mean_free_path_300K_nm": 5.7, "drude_lifetime_300K_fs": 8.2, "electronic_thermal_conductivity_by_wiedemann_franz_300K_W_per_m_K": 17, "plasma_energy_eV": 3.8, "plasma_energy_by_axis_eV": {"a": 4.5, "c": 1.4}, "root_mean_square_fermi_speed_1e6_m_per_s": 0.7, "states_of_both_spins_at_fermi_level_per_eV_per_atom": 0.29, "electron_phonon_coupling_lambda": 0.38, "transport_electron_phonon_coupling": 0.53, "phonon_energy_below_which_half_of_the_transport_coupling_lies_meV": 11, "phonon_energy_below_which_half_of_the_resistivity_at_77K_lies_meV": 10}, "ground_state": {"method": "r²SCAN+rVV10", "program": "dft", "energy_above_hull_meV_per_atom": 0, "magnetic_order": "none"}, "notes_on_the_results": {"notes": ["The values aren't for the structure given, but for the one to which it relaxes again in r²SCAN without dispersion forces, where its volume is 3.8% larger and its cell's proportions change by 2%.", "In μΩ cm, the resistivity is 1207 times the transport coupling, λ_tr, over the square of the plasma energy in eV, times 0.97 for how fully 300 K excites the phonons, and times 0.97 for the rest: the current favours the states that scatter least, and the bands change within kT of the Fermi level. The rise with temperature and the value at 77 K are by Ziman's formula, which at 77 K lay 10 to 80% above the full Boltzmann equation in our tests.", "The mean free path isn't scaled to the converged plasma energy, and its convergence with the mesh for the Fermi surface wasn't checked. With an eighth of the points on the mesh for the Fermi surface, the resistivity comes out 3% lower, and changes by up to 3% along single directions, and the wire's differs by 2%. The full mesh's density of states is within 3% of the converged one. The phonons' own mesh wasn't refined. At q = (0, 0, 1.5) and q = (0.5, 0, 0.5) in the reciprocal axes of the cell that is given, where a distortion would double the primitive cell, the phonons are merely interpolated, so an instability there could be missed."]}, "run_times": {"this_property": ["r²SCAN single point (5 atoms, 100 k-points): 3 s on 4 vCPUs (AMD EPYC 9R45).", "r²SCAN relaxation, 2 runs (5 atoms): 16 s (432 k-points, 6 steps) and 16 s (784 k-points, 2 steps) on 4 vCPUs.", "r²SCAN DFPT electron–phonon coupling with its ground state, Boltzmann resistivity and Eliashberg equations (5 atoms, 128 k-points, 16-point q-mesh, 3,456-point fine k- and q-mesh): 8.9 min on 16 vCPUs (Intel Xeon).", "Together these used 2.4 vCPU-hours."]}}